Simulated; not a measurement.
{"material": "amorphous Ho₀.₆Dy₀.₄O₁.₅ on GaN", "family": "amorphous insulators on GaN and silicon carbide", "design": {"channel": "GaN", "host": "Ho", "guest": "Dy", "share": 0.4, "nitrogen": 0}, "what": "one periodic stack of amorphous Ho₀.₆Dy₀.₄O₁.₅ and GaN(0001), with two interfaces", "formula": "Dy16Ga120Ho24H18N120O69", "method": "Quenched from the melt with the learned potential PET-MAD, and partly relaxed in r²SCAN (our DFT code) with the channel's inner planes held. The barriers use this stack's line-up, HSE06 edges for the channel, and dielectric-dependent PBE0 edges for the vibrating glass. The channel is two mirrored halves, whose backs are capped with hydrogen and face each other across a gap.", "check_against_measurements": {"summary": "Barriers for holes were compared with 18 photoemission values from three groups, mostly of simple oxides on GaN. A change of insulator within one group's values was 0.63 eV off, against 1.03 eV for predicting no change, but among the metal oxides alone it was hardly better than predicting no change. Barriers for electrons failed the same check (1.6 eV off, no better than no change), and oxynitrides, the interface's own dipole and the other properties are unchecked.", "properties": {"barrier for holes": {"bar": "missed, with an error in a change of 0.63 eV, where 0.5 was allowed and predicting no change gives 1.03", "least_change_taken_as_resolved": "0.65 eV"}}, "failed": {"barrier for electrons": "an error in a change of 1.63 eV, against a bar of 0.50 and 1.60 for predicting no change"}}, "known_limit": "Against 12 measured cases on GaN and SiC, ten of this method's conduction edges were within about 0.8 eV, as often high as low. MgO's was about 3 eV too low, and that of an oxide of Al and Ti 1.5 eV too high. So a change in the barrier for electrons between insulators was no better than predicting none. Where our DFT code holds a lanthanide's 4f shell in the core, it uses pslibrary's PAW files with an added f projector. That projector was set by agreement with VASP, so a repeat in VASP isn't wholly independent.", "caveats": ["The learned potential treated Dy as Y. DFT has Dy with its 4f shell in the core, so the edges leave out any 4f levels.", "The learned potential treated Ho as Y. DFT has Ho with its 4f shell in the core, so the edges leave out any 4f levels.", "By our own rule, a cell is partly crystallised if its cations' strongest Bragg peak is over half a perfect crystal's. Glassy ones have 0.15 to 0.4 of it, and some lie between.", "The hybrid's gaps of these glasses can miss those of real films by about 2 eV either way. Silica's is 9.9 eV against a measured 8.9 (Afanas'ev and Stesmans, 2000), and MgO's barriers on GaN are 2.3 eV for holes and 0.1 for electrons, against a measured 1.2 and 2.8 (Supardan and colleagues, 2019)."], "quench_ps": 13.8, "partly_crystallised": false, "strongest_bragg_peak_of_the_cations": 0.331, "barriers_ev": {"electrons": 0.869, "holes": 1.345}, "r2scan_gap_at_one_k_point_ev": 2.359, "largest_force_left_ev_angstrom": 0.073, "structure_from_learned_potential": {"lattice_angstrom": [[9.567, 5.524, 0.0], [-9.567, 5.524, 0.0], [0.0, 0.0, 45.904]], "sites_fractional": [["Ga", 0.9878, 0.4946, 0.6113], ["Ga", 0.1734, 0.8289, 0.6107], ["Ga", 0.994, 0.9992, 0.6108], ["Ga", 0.1676, 0.3421, 0.6108], ["Ga", 0.3287, 0.6635, 0.6118], ["Ga", 0.3153, 0.1559, 0.6108], ["Ga", 0.5005, 0.4951, 0.6121], ["Ga", 0.6523, 0.8282, 0.6119], ["Ga", 0.5019, 0.0134, 0.6106], ["Ga", 0.6642, 0.3346, 0.6109], ["Ga", 0.8346, 0.6769, 0.6124], ["Ga", 0.8372, 0.1622, 0.6102], ["N", 0.1603, 0.6576, 0.5971], ["N", 0.3307, 0.9994, 0.5963], ["N", 0.1571, 0.1688, 0.5968], ["N", 0.3384, 0.5037, 0.5971], ["N", 0.4909, 0.8369, 0.5978], ["N", 0.4911, 0.3235, 0.5978], ["N", 0.6635, 0.6668, 0.5981], ["N", 0.8244, 0.9903, 0.5967], ["N", 0.6733, 0.1723, 0.597], ["N", 0.8267, 0.5051, 0.5973], ["N", 0.0065, 0.837, 0.598], ["N", 0.9973, 0.3339, 0.5969], ["Ga", 0.166, 0.6652, 0.5547], ["Ga", 0.3331, 1.0, 0.5542], ["Ga", 0.1654, 0.1671, 0.5545], ["Ga", 0.3345, 0.5008, 0.5548], ["Ga", 0.4987, 0.8337, 0.555], ["Ga", 0.4988, 0.332, 0.5551], ["Ga", 0.6664, 0.6667, 0.5553], ["Ga", 0.832, 0.9984, 0.5545], ["Ga", 0.6678, 0.1676, 0.5546], ["Ga", 0.8326, 0.501, 0.5549], ["Ga", 0.001, 0.8337, 0.5551], ["Ga", 0.9999, 0.3337, 0.5546], ["N", 0.0, 0.5, 0.5407], ["N", 0.1667, 0.8333, 0.5407], ["N", 0.0, 0.0, 0.5407], ["N", 0.1667, 0.3333, 0.5407], ["N", 0.3333, 0.6667, 0.5407], ["N", 0.3333, 0.1667, 0.5407], ["N", 0.5, 0.5, 0.5407], ["N", 0.6667, 0.8333, 0.5407], ["N", 0.5, 0.0, 0.5407], ["N", 0.6667, 0.3333, 0.5407], ["N", 0.8333, 0.6667, 0.5407], ["N", 0.8333, 0.1667, 0.5407], ["Ga", 0.0, 0.5, 0.4981], ["Ga", 0.1667, 0.8333, 0.4981], ["Ga", 0.0, 0.0, 0.4981], ["Ga", 0.1667, 0.3333, 0.4981], ["Ga", 0.3333, 0.6667, 0.4981], ["Ga", 0.3333, 0.1667, 0.4981], ["Ga", 0.5, 0.5, 0.4981], ["Ga", 0.6667, 0.8333, 0.4981], ["Ga", 0.5, 0.0, 0.4981], ["Ga", 0.6667, 0.3333, 0.4981], ["Ga", 0.8333, 0.6667, 0.4981], ["Ga", 0.8333, 0.1667, 0.4981], ["N", 0.1667, 0.6667, 0.4841], ["N", 0.3333, 1.0, 0.4841], ["N", 0.1667, 0.1667, 0.4841], ["N", 0.3333, 0.5, 0.4841], ["N", 0.5, 0.8333, 0.4841], ["N", 0.5, 0.3333, 0.4841], ["N", 0.6667, 0.6667, 0.4841], ["N", 0.8333, 1.0, 0.4841], ["N", 0.6667, 0.1667, 0.4841], ["N", 0.8333, 0.5, 0.4841], ["N", 0.0, 0.8333, 0.4841], ["N", 1.0, 0.3333, 0.4841], ["Ga", 0.1667, 0.6667, 0.4415], ["Ga", 0.3333, 1.0, 0.4415], ["Ga", 0.1667, 0.1667, 0.4415], ["Ga", 0.3333, 0.5, 0.4415], ["Ga", 0.5, 0.8333, 0.4415], ["Ga", 0.5, 0.3333, 0.4415], ["Ga", 0.6667, 0.6667, 0.4415], ["Ga", 0.8333, 1.0, 0.4415], ["Ga", 0.6667, 0.1667, 0.4415], ["Ga", 0.8333, 0.5, 0.4415], ["Ga", 0.0, 0.8333, 0.4415], ["Ga", 1.0, 0.3333, 0.4415], ["N", 0.0, 0.5, 0.4275], ["N", 0.1667, 0.8333, 0.4275], ["N", 0.0, 0.0, 0.4275], ["N", 0.1667, 0.3333, 0.4275], ["N", 0.3333, 0.6667, 0.4275], ["N", 0.3333, 0.1667, 0.4275], ["N", 0.5, 0.5, 0.4275], ["N", 0.6667, 0.8333, 0.4275], ["N", 0.5, 0.0, 0.4275], ["N", 0.6667, 0.3333, 0.4275], ["N", 0.8333, 0.6667, 0.4275], ["N", 0.8333, 0.1667, 0.4275], ["Ga", 0.0, 0.5, 0.3849], ["Ga", 0.1667, 0.8333, 0.3849], ["Ga", 0.0, 0.0, 0.3849], ["Ga", 0.1667, 0.3333, 0.3849], ["Ga", 0.3333, 0.6667, 0.3849], ["Ga", 0.3333, 0.1667, 0.3849], ["Ga", 0.5, 0.5, 0.3849], ["Ga", 0.6667, 0.8333, 0.3849], ["Ga", 0.5, 0.0, 0.3849], ["Ga", 0.6667, 0.3333, 0.3849], ["Ga", 0.8333, 0.6667, 0.3849], ["Ga", 0.8333, 0.1667, 0.3849], ["N", 0.1667, 0.6667, 0.371], ["N", 0.3333, 1.0, 0.371], ["N", 0.1667, 0.1667, 0.371], ["N", 0.3333, 0.5, 0.371], ["N", 0.5, 0.8333, 0.371], ["N", 0.5, 0.3333, 0.371], ["N", 0.6667, 0.6667, 0.371], ["N", 0.8333, 1.0, 0.371], ["N", 0.6667, 0.1667, 0.371], ["N", 0.8333, 0.5, 0.371], ["N", 0.0, 0.8333, 0.371], ["N", 1.0, 0.3333, 0.371], ["H", 0.3333, 1.0, 0.3487], ["H", 0.1667, 0.1667, 0.3487], ["H", 0.3333, 0.5, 0.3487], ["H", 0.5, 0.8333, 0.3487], ["H", 0.6667, 0.6667, 0.3487], ["H", 0.6667, 0.1667, 0.3487], ["H", 0.8333, 0.5, 0.3487], ["H", 0.0, 0.8333, 0.3487], ["H", 1.0, 0.3333, 0.3487], ["Ga", 0.0055, 0.501, 0.9993], ["Ga", 0.1753, 0.8365, 0.9988], ["Ga", 0.006, 0.0024, 0.9995], ["Ga", 0.1675, 0.3302, 0.9993], ["Ga", 0.3354, 0.6679, 0.9997], ["Ga", 0.3449, 0.1717, 0.998], ["Ga", 0.5086, 0.5021, 0.9977], ["Ga", 0.6662, 0.835, 0.0001], ["Ga", 0.5064, 0.0077, 0.0008], ["Ga", 0.6755, 0.3414, 0.9999], ["Ga", 0.8396, 0.6704, 0.0093], ["Ga", 0.8349, 0.1628, 0.0001], ["N", 0.1698, 0.6684, 0.0138], ["N", 0.3372, 0.0034, 0.014], ["N", 0.174, 0.167, 0.0132], ["N", 0.339, 0.5006, 0.0125], ["N", 0.5005, 0.8358, 0.0142], ["N", 0.5066, 0.3379, 0.0136], ["N", 0.6702, 0.6687, 0.0142], ["N", 0.8373, 0.9972, 0.0144], ["N", 0.6741, 0.1739, 0.0143], ["N", 0.8414, 0.504, 0.0153], ["N", 0.008, 0.8368, 0.0143], ["N", 0.0022, 0.3328, 0.0139], ["Ga", 0.1671, 0.667, 0.0561], ["Ga", 0.334, 0.001, 0.0562], ["Ga", 0.1684, 0.1672, 0.0559], ["Ga", 0.3339, 0.4999, 0.0556], ["Ga", 0.4994, 0.8337, 0.0565], ["Ga", 0.5003, 0.3336, 0.056], ["Ga", 0.6644, 0.6665, 0.0573], ["Ga", 0.834, 0.9998, 0.0565], ["Ga", 0.6678, 0.1675, 0.0565], ["Ga", 0.8342, 0.4979, 0.0578], ["Ga", 0.0038, 0.8365, 0.0574], ["Ga", 0.0004, 0.333, 0.0562], ["N", 0.0, 0.5, 0.0705], ["N", 0.1667, 0.8333, 0.0705], ["N", 0.0, 0.0, 0.0705], ["N", 0.1667, 0.3333, 0.0705], ["N", 0.3333, 0.6667, 0.0705], ["N", 0.3333, 0.1667, 0.0705], ["N", 0.5, 0.5, 0.0705], ["N", 0.6667, 0.8333, 0.0705], ["N", 0.5, 0.0, 0.0705], ["N", 0.6667, 0.3333, 0.0705], ["N", 0.8333, 0.6667, 0.0705], ["N", 0.8333, 0.1667, 0.0705], ["Ga", 0.0, 0.5, 0.1132], ["Ga", 0.1667, 0.8333, 0.1132], ["Ga", 0.0, 0.0, 0.1132], ["Ga", 0.1667, 0.3333, 0.1132], ["Ga", 0.3333, 0.6667, 0.1132], ["Ga", 0.3333, 0.1667, 0.1132], ["Ga", 0.5, 0.5, 0.1132], ["Ga", 0.6667, 0.8333, 0.1132], ["Ga", 0.5, 0.0, 0.1132], ["Ga", 0.6667, 0.3333, 0.1132], ["Ga", 0.8333, 0.6667, 0.1132], ["Ga", 0.8333, 0.1667, 0.1132], ["N", 0.1667, 0.6667, 0.1271], ["N", 0.3333, 1.0, 0.1271], ["N", 0.1667, 0.1667, 0.1271], ["N", 0.3333, 0.5, 0.1271], ["N", 0.5, 0.8333, 0.1271], ["N", 0.5, 0.3333, 0.1271], ["N", 0.6667, 0.6667, 0.1271], ["N", 0.8333, 1.0, 0.1271], ["N", 0.6667, 0.1667, 0.1271], ["N", 0.8333, 0.5, 0.1271], ["N", 0.0, 0.8333, 0.1271], ["N", 1.0, 0.3333, 0.1271], ["Ga", 0.1667, 0.6667, 0.1697], ["Ga", 0.3333, 1.0, 0.1697], ["Ga", 0.1667, 0.1667, 0.1697], ["Ga", 0.3333, 0.5, 0.1697], ["Ga", 0.5, 0.8333, 0.1697], ["Ga", 0.5, 0.3333, 0.1697], ["Ga", 0.6667, 0.6667, 0.1697], ["Ga", 0.8333, 1.0, 0.1697], ["Ga", 0.6667, 0.1667, 0.1697], ["Ga", 0.8333, 0.5, 0.1697], ["Ga", 0.0, 0.8333, 0.1697], ["Ga", 1.0, 0.3333, 0.1697], ["N", 0.0, 0.5, 0.1837], ["N", 0.1667, 0.8333, 0.1837], ["N", 0.0, 0.0, 0.1837], ["N", 0.1667, 0.3333, 0.1837], ["N", 0.3333, 0.6667, 0.1837], ["N", 0.3333, 0.1667, 0.1837], ["N", 0.5, 0.5, 0.1837], ["N", 0.6667, 0.8333, 0.1837], ["N", 0.5, 0.0, 0.1837], ["N", 0.6667, 0.3333, 0.1837], ["N", 0.8333, 0.6667, 0.1837], ["N", 0.8333, 0.1667, 0.1837], ["Ga", 0.0, 0.5, 0.2263], ["Ga", 0.1667, 0.8333, 0.2263], ["Ga", 0.0, 0.0, 0.2263], ["Ga", 0.1667, 0.3333, 0.2263], ["Ga", 0.3333, 0.6667, 0.2263], ["Ga", 0.3333, 0.1667, 0.2263], ["Ga", 0.5, 0.5, 0.2263], ["Ga", 0.6667, 0.8333, 0.2263], ["Ga", 0.5, 0.0, 0.2263], ["Ga", 0.6667, 0.3333, 0.2263], ["Ga", 0.8333, 0.6667, 0.2263], ["Ga", 0.8333, 0.1667, 0.2263], ["N", 0.1667, 0.6667, 0.2403], ["N", 0.3333, 1.0, 0.2403], ["N", 0.1667, 0.1667, 0.2403], ["N", 0.3333, 0.5, 0.2403], ["N", 0.5, 0.8333, 0.2403], ["N", 0.5, 0.3333, 0.2403], ["N", 0.6667, 0.6667, 0.2403], ["N", 0.8333, 1.0, 0.2403], ["N", 0.6667, 0.1667, 0.2403], ["N", 0.8333, 0.5, 0.2403], ["N", 0.0, 0.8333, 0.2403], ["N", 1.0, 0.3333, 0.2403], ["H", 0.3333, 1.0, 0.2625], ["H", 0.1667, 0.1667, 0.2625], ["H", 0.3333, 0.5, 0.2625], ["H", 0.5, 0.8333, 0.2625], ["H", 0.6667, 0.6667, 0.2625], ["H", 0.6667, 0.1667, 0.2625], ["H", 0.8333, 0.5, 0.2625], ["H", 0.0, 0.8333, 0.2625], ["H", 1.0, 0.3333, 0.2625], ["Dy", 0.3051, 0.2376, 0.7396], ["Ho", 0.9936, 0.0032, 0.7453], ["O", 0.4511, 0.4188, 0.7617], ["Ho", 0.0969, 0.1669, 0.867], ["O", 0.9299, 0.1257, 0.8971], ["Dy", 0.0978, 0.192, 0.6764], ["O", 0.2049, 0.0407, 0.7655], ["O", 0.1808, 0.8434, 0.9588], ["O", 0.5061, 0.0434, 0.8979], ["Ho", 0.4367, 0.8687, 0.6731], ["O", 0.5883, 0.6668, 0.7961], ["O", 0.8085, 0.773, 0.9086], ["Ho", 0.7101, 0.0844, 0.8766], ["O", 0.5237, 0.0324, 0.9613], ["O", 0.7664, 0.5312, 0.7675], ["O", 0.2037, 0.8147, 0.6509], ["O", 0.3375, 0.0232, 0.8313], ["O", 0.1887, 0.7876, 0.7761], ["O", 0.5313, 0.5202, 0.9576], ["O", 0.9176, 0.1263, 0.7086], ["O", 0.5061, 0.1662, 0.7724], ["Ho", 0.7911, 0.5303, 0.6779], ["O", 0.4682, 0.6537, 0.719], ["O", 0.0018, 0.4995, 0.9597], ["Ho", 0.9837, 0.3213, 0.7376], ["O", 0.8367, 0.1364, 0.9609], ["Ho", 0.5313, 0.1981, 0.8174], ["O", 0.7426, 0.6462, 0.8544], ["O", 0.6468, 0.8276, 0.9609], ["O", 0.6086, 0.8191, 0.6515], ["Dy", 0.9839, 0.6684, 0.7503], ["Ho", 0.129, 0.6696, 0.9288], ["Ho", 0.7383, 0.2057, 0.6745], ["O", 0.3094, 0.3136, 0.6964], ["Dy", 0.4438, 0.3691, 0.8733], ["O", 0.0125, 0.9847, 0.9595], ["Ho", 0.2441, 0.549, 0.8698], ["O", 0.9781, 0.9926, 0.6518], ["O", 0.5206, 0.3835, 0.828], ["Dy", 0.6615, 0.3221, 0.7426], ["O", 0.6312, 0.9979, 0.6975], ["Dy", 0.115, 0.5979, 0.8098], ["O", 0.1507, 0.4664, 0.9104], ["Dy", 0.4847, 0.7934, 0.8082], ["O", 0.1609, 0.3227, 0.9594], ["O", 0.4836, 0.8754, 0.7648], ["Dy", 0.3902, 0.4514, 0.803], ["O", 0.6158, 0.395, 0.9008], ["Dy", 0.1218, 0.6022, 0.6787], ["O", 0.8552, 0.142, 0.65], ["Dy", 0.8325, 0.4247, 0.8712], ["O", 0.932, 0.8201, 0.7772], ["Ho", 0.6376, 0.7448, 0.8761], ["O", 0.5071, 0.4712, 0.6517], ["O", 0.1711, 0.4858, 0.71], ["O", 0.1079, 0.2291, 0.7562], ["O", 0.951, 0.4829, 0.6509], ["Dy", 0.3321, 0.9037, 0.871], ["Ho", 0.727, 0.5579, 0.9317], ["Ho", 0.1942, 0.0294, 0.9338], ["Ho", 0.1306, 0.9208, 0.8069], ["O", 0.3201, 0.7402, 0.9006], ["O", 0.8562, 0.7169, 0.6524], ["Dy", 0.3348, 0.4891, 0.9375], ["Ho", 0.4862, 0.8589, 0.9352], ["O", 0.263, 0.1946, 0.8955], ["Ho", 0.6804, 0.9871, 0.741], ["O", 0.664, 0.3368, 0.652], ["O", 0.373, 0.1768, 0.9579], ["O", 0.9949, 0.7015, 0.8274], ["Ho", 0.0769, 0.8821, 0.6725], ["O", 0.0445, 0.5165, 0.7634], ["O", 0.1148, 0.0259, 0.7078], ["O", 0.6244, 0.8936, 0.8453], ["O", 0.4457, 0.5549, 0.8909], ["O", 0.9919, 0.6877, 0.7023], ["O", 0.2608, 0.3698, 0.8462], ["O", 0.8278, 0.3721, 0.7078], ["Ho", 0.295, 0.6479, 0.7442], ["O", 0.2622, 0.1181, 0.65], ["Ho", 0.6188, 0.6168, 0.7421], ["O", 0.3049, 0.7324, 0.8388], ["Dy", 0.7838, 0.9254, 0.6788], ["O", 0.32, 0.6568, 0.6531], ["O", 0.6327, 0.4769, 0.7109], ["Ho", 0.5744, 0.2105, 0.9322], ["O", 0.1576, 0.8751, 0.8981], ["O", 0.3055, 0.5875, 0.7914], ["O", 0.7877, 0.2751, 0.9056], ["O", 0.515, 0.061, 0.6502], ["Dy", 0.4512, 0.255, 0.6731], ["Ho", 0.3784, 0.5209, 0.679], ["O", 0.1823, 0.3736, 0.6501], ["Ho", 0.9567, 0.7773, 0.8738], ["O", 0.9247, 0.5966, 0.904], ["Dy", 0.3541, 0.9751, 0.7485], ["O", 0.7716, 0.8503, 0.7277], ["O", 0.701, 0.3859, 0.9609], ["O", 0.6523, 0.9043, 0.9053], ["O", 0.0334, 0.4703, 0.8499], ["O", 0.3279, 0.6639, 0.959], ["O", 0.4568, 0.1639, 0.7157], ["Dy", 0.7768, 0.6511, 0.8078], ["O", 0.7045, 0.2346, 0.8448], ["Ho", 0.8302, 0.9587, 0.9348], ["Ho", 0.9681, 0.3121, 0.934], ["O", 0.7709, 0.1952, 0.7557], ["O", 0.0325, 0.9725, 0.8455], ["O", 0.2933, 0.8025, 0.7125]]}, "structure_after_r2scan": {"lattice_angstrom": [[9.567, 5.524, 0.0], [-9.567, 5.524, 0.0], [0.0, 0.0, 45.904]], "sites_fractional": [["Ga", 0.9871, 0.4944, 0.6115], ["Ga", 0.173, 0.8288, 0.611], ["Ga", 0.9927, 0.9983, 0.611], ["Ga", 0.1665, 0.3414, 0.611], ["Ga", 0.3281, 0.663, 0.6118], ["Ga", 0.3143, 0.1555, 0.6112], ["Ga", 0.499, 0.4946, 0.6125], ["Ga", 0.652, 0.8285, 0.6123], ["Ga", 0.5009, 0.0124, 0.6109], ["Ga", 0.6633, 0.334, 0.6113], ["Ga", 0.8336, 0.6755, 0.6127], ["Ga", 0.8362, 0.1621, 0.6108], ["N", 0.16, 0.6578, 0.5973], ["N", 0.3303, 0.9995, 0.5966], ["N", 0.1562, 0.168, 0.597], ["N", 0.3374, 0.5033, 0.5972], ["N", 0.4904, 0.8365, 0.5979], ["N", 0.4905, 0.3234, 0.5981], ["N", 0.6627, 0.6666, 0.5985], ["N", 0.8239, 0.9906, 0.597], ["N", 0.6723, 0.1717, 0.5974], ["N", 0.8257, 0.5043, 0.5975], ["N", 0.0057, 0.8364, 0.5983], ["N", 0.9963, 0.3334, 0.5971], ["Ga", 0.1659, 0.6652, 0.5548], ["Ga", 0.3331, 0.0001, 0.5544], ["Ga", 0.1652, 0.1671, 0.5547], ["Ga", 0.3344, 0.5007, 0.5549], ["Ga", 0.4986, 0.8338, 0.5552], ["Ga", 0.4986, 0.332, 0.5553], ["Ga", 0.6662, 0.6667, 0.5555], ["Ga", 0.8318, 0.9984, 0.5547], ["Ga", 0.6679, 0.1677, 0.5548], ["Ga", 0.8323, 0.5009, 0.555], ["Ga", 0.0009, 0.8336, 0.5552], ["Ga", 0.9997, 0.3335, 0.5548], ["N", 0.0, 0.5, 0.5407], ["N", 0.1667, 0.8333, 0.5407], ["N", 0.0, 0.0, 0.5407], ["N", 0.1667, 0.3333, 0.5407], ["N", 0.3333, 0.6667, 0.5407], ["N", 0.3333, 0.1667, 0.5407], ["N", 0.5, 0.5, 0.5407], ["N", 0.6667, 0.8333, 0.5407], ["N", 0.5, 0.0, 0.5407], ["N", 0.6667, 0.3333, 0.5407], ["N", 0.8333, 0.6667, 0.5407], ["N", 0.8333, 0.1667, 0.5407], ["Ga", 0.0, 0.5, 0.4981], ["Ga", 0.1667, 0.8333, 0.4981], ["Ga", 0.0, 0.0, 0.4981], ["Ga", 0.1667, 0.3333, 0.4981], ["Ga", 0.3333, 0.6667, 0.4981], ["Ga", 0.3333, 0.1667, 0.4981], ["Ga", 0.5, 0.5, 0.4981], ["Ga", 0.6667, 0.8333, 0.4981], ["Ga", 0.5, 0.0, 0.4981], ["Ga", 0.6667, 0.3333, 0.4981], ["Ga", 0.8333, 0.6667, 0.4981], ["Ga", 0.8333, 0.1667, 0.4981], ["N", 0.1667, 0.6667, 0.4841], ["N", 0.3333, 1.0, 0.4841], ["N", 0.1667, 0.1667, 0.4841], ["N", 0.3333, 0.5, 0.4841], ["N", 0.5, 0.8333, 0.4841], ["N", 0.5, 0.3333, 0.4841], ["N", 0.6667, 0.6667, 0.4841], ["N", 0.8333, 1.0, 0.4841], ["N", 0.6667, 0.1667, 0.4841], ["N", 0.8333, 0.5, 0.4841], ["N", 0.0, 0.8333, 0.4841], ["N", 1.0, 0.3333, 0.4841], ["Ga", 0.1667, 0.6667, 0.4415], ["Ga", 0.3333, 1.0, 0.4415], ["Ga", 0.1667, 0.1667, 0.4415], ["Ga", 0.3333, 0.5, 0.4415], ["Ga", 0.5, 0.8333, 0.4415], ["Ga", 0.5, 0.3333, 0.4415], ["Ga", 0.6667, 0.6667, 0.4415], ["Ga", 0.8333, 1.0, 0.4415], ["Ga", 0.6667, 0.1667, 0.4415], ["Ga", 0.8333, 0.5, 0.4415], ["Ga", 0.0, 0.8333, 0.4415], ["Ga", 1.0, 0.3333, 0.4415], ["N", 0.0, 0.5, 0.4275], ["N", 0.1667, 0.8333, 0.4275], ["N", 0.0, 0.0, 0.4275], ["N", 0.1667, 0.3333, 0.4275], ["N", 0.3333, 0.6667, 0.4275], ["N", 0.3333, 0.1667, 0.4275], ["N", 0.5, 0.5, 0.4275], ["N", 0.6667, 0.8333, 0.4275], ["N", 0.5, 0.0, 0.4275], ["N", 0.6667, 0.3333, 0.4275], ["N", 0.8333, 0.6667, 0.4275], ["N", 0.8333, 0.1667, 0.4275], ["Ga", 0.0, 0.5, 0.3849], ["Ga", 0.1667, 0.8333, 0.3849], ["Ga", 0.0, 0.0, 0.3849], ["Ga", 0.1667, 0.3333, 0.3849], ["Ga", 0.3333, 0.6667, 0.3849], ["Ga", 0.3333, 0.1667, 0.3849], ["Ga", 0.5, 0.5, 0.3849], ["Ga", 0.6667, 0.8333, 0.3849], ["Ga", 0.5, 0.0, 0.3849], ["Ga", 0.6667, 0.3333, 0.3849], ["Ga", 0.8333, 0.6667, 0.3849], ["Ga", 0.8333, 0.1667, 0.3849], ["N", 0.1667, 0.6667, 0.371], ["N", 0.3333, 1.0, 0.371], ["N", 0.1667, 0.1667, 0.371], ["N", 0.3333, 0.5, 0.371], ["N", 0.5, 0.8333, 0.371], ["N", 0.5, 0.3333, 0.371], ["N", 0.6667, 0.6667, 0.371], ["N", 0.8333, 1.0, 0.371], ["N", 0.6667, 0.1667, 0.371], ["N", 0.8333, 0.5, 0.371], ["N", 0.0, 0.8333, 0.371], ["N", 1.0, 0.3333, 0.371], ["H", 0.3333, 1.0, 0.3487], ["H", 0.1667, 0.1667, 0.3487], ["H", 0.3333, 0.5, 0.3487], ["H", 0.5, 0.8333, 0.3487], ["H", 0.6667, 0.6667, 0.3487], ["H", 0.6667, 0.1667, 0.3487], ["H", 0.8333, 0.5, 0.3487], ["H", 0.0, 0.8333, 0.3487], ["H", 1.0, 0.3333, 0.3487], ["Ga", 0.0048, 0.5, 0.999], ["Ga", 0.1745, 0.835, 0.9985], ["Ga", 0.0053, 0.0014, 0.9991], ["Ga", 0.1666, 0.3296, 0.9989], ["Ga", 0.3349, 0.6673, 0.9996], ["Ga", 0.3437, 0.1702, 0.9975], ["Ga", 0.5076, 0.5011, 0.9974], ["Ga", 0.6657, 0.8345, 0.9998], ["Ga", 0.5059, 0.0068, 0.0004], ["Ga", 0.6748, 0.3406, 0.9995], ["Ga", 0.8389, 0.6697, 0.0091], ["Ga", 0.8349, 0.1619, 0.9997], ["N", 0.1693, 0.6674, 0.0137], ["N", 0.3368, 0.0025, 0.0137], ["N", 0.1735, 0.1664, 0.0128], ["N", 0.3384, 0.5, 0.0123], ["N", 0.5002, 0.8355, 0.0141], ["N", 0.5057, 0.3365, 0.0133], ["N", 0.6693, 0.6679, 0.014], ["N", 0.8371, 0.9965, 0.0142], ["N", 0.6738, 0.1731, 0.0139], ["N", 0.8408, 0.5032, 0.0149], ["N", 0.0079, 0.8363, 0.014], ["N", 0.0017, 0.3321, 0.0137], ["Ga", 0.167, 0.6669, 0.056], ["Ga", 0.334, 0.0009, 0.056], ["Ga", 0.1684, 0.1672, 0.0556], ["Ga", 0.3337, 0.4997, 0.0554], ["Ga", 0.4993, 0.8337, 0.0563], ["Ga", 0.5, 0.3334, 0.0557], ["Ga", 0.6642, 0.6665, 0.0571], ["Ga", 0.834, 0.9998, 0.0563], ["Ga", 0.6678, 0.1675, 0.0562], ["Ga", 0.8342, 0.4978, 0.0575], ["Ga", 0.0038, 0.8366, 0.0572], ["Ga", 0.0003, 0.3329, 0.056], ["N", 0.0, 0.5, 0.0705], ["N", 0.1667, 0.8333, 0.0705], ["N", 0.0, 0.0, 0.0705], ["N", 0.1667, 0.3333, 0.0705], ["N", 0.3333, 0.6667, 0.0705], ["N", 0.3333, 0.1667, 0.0705], ["N", 0.5, 0.5, 0.0705], ["N", 0.6667, 0.8333, 0.0705], ["N", 0.5, 0.0, 0.0705], ["N", 0.6667, 0.3333, 0.0705], ["N", 0.8333, 0.6667, 0.0705], ["N", 0.8333, 0.1667, 0.0705], ["Ga", 0.0, 0.5, 0.1132], ["Ga", 0.1667, 0.8333, 0.1132], ["Ga", 0.0, 0.0, 0.1132], ["Ga", 0.1667, 0.3333, 0.1132], ["Ga", 0.3333, 0.6667, 0.1132], ["Ga", 0.3333, 0.1667, 0.1132], ["Ga", 0.5, 0.5, 0.1132], ["Ga", 0.6667, 0.8333, 0.1132], ["Ga", 0.5, 0.0, 0.1132], ["Ga", 0.6667, 0.3333, 0.1132], ["Ga", 0.8333, 0.6667, 0.1132], ["Ga", 0.8333, 0.1667, 0.1132], ["N", 0.1667, 0.6667, 0.1271], ["N", 0.3333, 1.0, 0.1271], ["N", 0.1667, 0.1667, 0.1271], ["N", 0.3333, 0.5, 0.1271], ["N", 0.5, 0.8333, 0.1271], ["N", 0.5, 0.3333, 0.1271], ["N", 0.6667, 0.6667, 0.1271], ["N", 0.8333, 1.0, 0.1271], ["N", 0.6667, 0.1667, 0.1271], ["N", 0.8333, 0.5, 0.1271], ["N", 0.0, 0.8333, 0.1271], ["N", 1.0, 0.3333, 0.1271], ["Ga", 0.1667, 0.6667, 0.1697], ["Ga", 0.3333, 1.0, 0.1697], ["Ga", 0.1667, 0.1667, 0.1697], ["Ga", 0.3333, 0.5, 0.1697], ["Ga", 0.5, 0.8333, 0.1697], ["Ga", 0.5, 0.3333, 0.1697], ["Ga", 0.6667, 0.6667, 0.1697], ["Ga", 0.8333, 1.0, 0.1697], ["Ga", 0.6667, 0.1667, 0.1697], ["Ga", 0.8333, 0.5, 0.1697], ["Ga", 0.0, 0.8333, 0.1697], ["Ga", 1.0, 0.3333, 0.1697], ["N", 0.0, 0.5, 0.1837], ["N", 0.1667, 0.8333, 0.1837], ["N", 0.0, 0.0, 0.1837], ["N", 0.1667, 0.3333, 0.1837], ["N", 0.3333, 0.6667, 0.1837], ["N", 0.3333, 0.1667, 0.1837], ["N", 0.5, 0.5, 0.1837], ["N", 0.6667, 0.8333, 0.1837], ["N", 0.5, 0.0, 0.1837], ["N", 0.6667, 0.3333, 0.1837], ["N", 0.8333, 0.6667, 0.1837], ["N", 0.8333, 0.1667, 0.1837], ["Ga", 0.0, 0.5, 0.2263], ["Ga", 0.1667, 0.8333, 0.2263], ["Ga", 0.0, 0.0, 0.2263], ["Ga", 0.1667, 0.3333, 0.2263], ["Ga", 0.3333, 0.6667, 0.2263], ["Ga", 0.3333, 0.1667, 0.2263], ["Ga", 0.5, 0.5, 0.2263], ["Ga", 0.6667, 0.8333, 0.2263], ["Ga", 0.5, 0.0, 0.2263], ["Ga", 0.6667, 0.3333, 0.2263], ["Ga", 0.8333, 0.6667, 0.2263], ["Ga", 0.8333, 0.1667, 0.2263], ["N", 0.1667, 0.6667, 0.2403], ["N", 0.3333, 1.0, 0.2403], ["N", 0.1667, 0.1667, 0.2403], ["N", 0.3333, 0.5, 0.2403], ["N", 0.5, 0.8333, 0.2403], ["N", 0.5, 0.3333, 0.2403], ["N", 0.6667, 0.6667, 0.2403], ["N", 0.8333, 1.0, 0.2403], ["N", 0.6667, 0.1667, 0.2403], ["N", 0.8333, 0.5, 0.2403], ["N", 0.0, 0.8333, 0.2403], ["N", 1.0, 0.3333, 0.2403], ["H", 0.3333, 1.0, 0.2625], ["H", 0.1667, 0.1667, 0.2625], ["H", 0.3333, 0.5, 0.2625], ["H", 0.5, 0.8333, 0.2625], ["H", 0.6667, 0.6667, 0.2625], ["H", 0.6667, 0.1667, 0.2625], ["H", 0.8333, 0.5, 0.2625], ["H", 0.0, 0.8333, 0.2625], ["H", 1.0, 0.3333, 0.2625], ["Dy", 0.3014, 0.2363, 0.74], ["Ho", 0.9915, 0.0025, 0.7457], ["O", 0.4552, 0.4125, 0.7626], ["Ho", 0.0913, 0.1621, 0.867], ["O", 0.925, 0.1219, 0.897], ["Dy", 0.0946, 0.1887, 0.6767], ["O", 0.203, 0.0399, 0.7659], ["O", 0.178, 0.8386, 0.9584], ["O", 0.5022, 0.037, 0.8984], ["Ho", 0.4365, 0.8665, 0.6736], ["O", 0.5837, 0.6623, 0.7969], ["O", 0.8053, 0.77, 0.9082], ["Ho", 0.7054, 0.0787, 0.877], ["O", 0.5234, 0.0304, 0.961], ["O", 0.7679, 0.531, 0.7682], ["O", 0.2031, 0.8162, 0.6512], ["O", 0.3352, 0.0147, 0.831], ["O", 0.1858, 0.786, 0.7767], ["O", 0.5287, 0.5178, 0.9572], ["O", 0.9144, 0.1241, 0.7089], ["O", 0.5104, 0.1567, 0.7733], ["Ho", 0.7922, 0.5264, 0.6785], ["O", 0.4616, 0.6424, 0.7197], ["O", 0.0018, 0.4971, 0.9593], ["Ho", 0.9817, 0.3208, 0.737], ["O", 0.8381, 0.1344, 0.9606], ["Ho", 0.5258, 0.1917, 0.818], ["O", 0.7403, 0.6436, 0.8543], ["O", 0.6462, 0.8283, 0.9606], ["O", 0.6089, 0.8229, 0.6519], ["Dy", 0.9828, 0.6688, 0.7503], ["Ho", 0.1256, 0.6659, 0.928], ["Ho", 0.7301, 0.1992, 0.6752], ["O", 0.3054, 0.3105, 0.6968], ["Dy", 0.4355, 0.3616, 0.8737], ["O", 0.0114, 0.983, 0.959], ["Ho", 0.2378, 0.542, 0.8695], ["O", 0.9748, 0.9899, 0.6519], ["O", 0.509, 0.371, 0.8289], ["Dy", 0.6594, 0.3204, 0.7436], ["O", 0.6277, 0.995, 0.6986], ["Dy", 0.1116, 0.5945, 0.8096], ["O", 0.1463, 0.4643, 0.9103], ["Dy", 0.4789, 0.7885, 0.8082], ["O", 0.159, 0.3244, 0.9591], ["O", 0.4809, 0.8695, 0.7644], ["Dy", 0.3904, 0.4496, 0.8033], ["O", 0.6097, 0.3892, 0.901], ["Dy", 0.1226, 0.6042, 0.6786], ["O", 0.8512, 0.1417, 0.6507], ["Dy", 0.8264, 0.4186, 0.8712], ["O", 0.9326, 0.8212, 0.7775], ["Ho", 0.6338, 0.7401, 0.8763], ["O", 0.5011, 0.4695, 0.6521], ["O", 0.1689, 0.4838, 0.7095], ["O", 0.105, 0.2285, 0.7553], ["O", 0.9515, 0.4851, 0.6509], ["Dy", 0.3292, 0.8963, 0.871], ["Ho", 0.7221, 0.5522, 0.9309], ["Ho", 0.1908, 0.0222, 0.9335], ["Ho", 0.1292, 0.9181, 0.8072], ["O", 0.3181, 0.7339, 0.9007], ["O", 0.8557, 0.7126, 0.6527], ["Dy", 0.3324, 0.4906, 0.9372], ["Ho", 0.4844, 0.8569, 0.935], ["O", 0.2539, 0.1854, 0.8954], ["Ho", 0.6796, 0.9871, 0.7419], ["O", 0.6626, 0.335, 0.6524], ["O", 0.3694, 0.1709, 0.9572], ["O", 0.9949, 0.702, 0.8275], ["Ho", 0.0712, 0.8774, 0.6726], ["O", 0.0454, 0.5171, 0.7623], ["O", 0.1061, 0.0186, 0.708], ["O", 0.6175, 0.8879, 0.8459], ["O", 0.4424, 0.551, 0.8906], ["O", 0.9911, 0.6857, 0.7022], ["O", 0.2547, 0.3652, 0.8468], ["O", 0.8229, 0.368, 0.7077], ["Ho", 0.2916, 0.6448, 0.7441], ["O", 0.2613, 0.1189, 0.6505], ["Ho", 0.6152, 0.6135, 0.7423], ["O", 0.2991, 0.7235, 0.8389], ["Dy", 0.7828, 0.9247, 0.6799], ["O", 0.3201, 0.6564, 0.6532], ["O", 0.6343, 0.479, 0.7113], ["Ho", 0.5714, 0.2066, 0.9319], ["O", 0.1543, 0.8664, 0.8981], ["O", 0.3024, 0.5836, 0.791], ["O", 0.7825, 0.27, 0.9058], ["O", 0.5137, 0.0574, 0.6507], ["Dy", 0.4496, 0.2561, 0.6738], ["Ho", 0.3709, 0.5162, 0.6794], ["O", 0.1796, 0.3709, 0.6503], ["Ho", 0.9529, 0.7725, 0.8737], ["O", 0.9197, 0.5922, 0.9041], ["Dy", 0.353, 0.9729, 0.7492], ["O", 0.7675, 0.8491, 0.7289], ["O", 0.6985, 0.383, 0.9604], ["O", 0.6492, 0.8997, 0.9053], ["O", 0.0281, 0.4677, 0.8501], ["O", 0.3277, 0.6641, 0.9589], ["O", 0.4542, 0.1655, 0.7168], ["Dy", 0.7789, 0.6551, 0.8075], ["O", 0.6962, 0.2267, 0.8456], ["Ho", 0.8284, 0.9568, 0.9343], ["Ho", 0.9649, 0.3105, 0.9336], ["O", 0.7728, 0.1962, 0.7553], ["O", 0.0313, 0.9689, 0.846], ["O", 0.2941, 0.8008, 0.7126]]}, "definitions": "The barrier for holes is the channel's valence edge less the insulator's, and that for electrons is the insulator's conduction edge less the channel's. By our own rule, the glass's valence edge passes over one filled level for every 20 anions, which in oxides usually puts it 0.2 to 0.7 eV under the highest, and with nitrogen can put it further. Its conduction edge passes over up to as many empty levels that are spread over fewer than ten atoms.", "run_times": ["r²SCAN and HSE06 on the channel's crystal in our DFT code (4 atoms): 11 s on 16 vCPUs (Intel Xeon).", "melt, quench and vibrations of the glass with PET-MAD, 6 runs (100 atoms): 1,720 to 2,027 s each on 4 vCPUs (AMD EPYC).", "r²SCAN relaxation of the glass in our DFT code, 6 runs (100 atoms): 150 to 408 s each on 16 vCPUs (Intel Xeon).", "levels of the glass in our DFT code, once with HSE06 and twice with dielectric-dependent PBE0, 6 runs (100 atoms): 287 to 446 s each on 16 vCPUs (Intel Xeon).", "melt and quench of the insulator on the channel with PET-MAD, 10 runs (277 atoms): 789 to 1,380 s each on 16 vCPUs (AMD EPYC, Intel Xeon).", "r²SCAN relaxation of the stack in our DFT code, 10 runs (367 atoms): 320 to 744 s each on 16 vCPUs (AMD EPYC, Intel Xeon)."]}